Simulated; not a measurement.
{"what": "The passage of one Pb atom through monolayer 1H-MoSe₂ with a vacancy of one Mo and all its six Se neighbours.", "series": ["Metals through monolayer 1H-MoSe₂ with a vacancy of one Mo and all its six Se neighbours (the metal changes)", "Pb through openings in monolayer 1H-MoSe₂ (the opening changes)"], "method": "Plane-wave PAW DFT in our DFT code, with a smooth cutoff about 450 eV, Gaussian smearing of 0.01 eV, a dipole correction and a search for lower electronic states at each minimum and top. Structures, and every value that names no other method, are from r²SCAN+rVV10 on Γ alone, at its own lattice constant. The values of HSE06+rVV10, rev-vdW-DF2, RPBE are single points at those structures, and not their own minima or saddles. HSE06's rVV10 has our DFT code's own fitted damping. RPBE has no dispersion. Each value under energies includes the change that r²SCAN+rVV10 gave on a Γ-centred 3×3 k-mesh. The periodic cell is neutral, with one guest, and the sheet free-standing, with no substrate, metal film or field. Energies are static, with no zero-point or thermal terms, and with collinear spin and no spin–orbit coupling.", "search": "The learned potential PET-MAD-S 1.6 proposed the structures: it dropped the atom on up to ten spots of each face (or of one, where they're alike) and put it at 16 random places in the sheet, all within 3.9 Å of the defect's middle. The minima and tops given here were then relaxed in r²SCAN+rVV10, with every atom free and the cell fixed, the tops by a climbing elastic band. The atom was also dropped into the widest channel in r²SCAN+rVV10 itself. The path is the lowest over all those hops, which may be joined through copies by symmetry. Hops that looked far lower than the highest weren't climbed. No path was tried on which the atom stays behind in place of one of the sheet's, so a lower route may exist.", "lab_check": "The barriers are unchecked, as we found no measured one for a metal's passage through a known opening. Against related measurements, mostly on supported sheets or bulk crystals, r²SCAN+rVV10 missed two of our marks. Taking a top under the free atom's energy plus 0.3 eV as passable, it gave 4 of 5 reported outcomes (3 of them inferred with DFT's help), but not the only one that was blocked, Au at bilayer silica. For K on graphene it gave a binding 46% (0.46 eV) stronger, and a height just over 7% lower, than those on graphite, against marks of 25% and 7%. It met our marks on 6 bond lengths in graphene's holes (1.2% off on average; 4 are EXAFS fits of N-doped carbon powders) and on adatoms' sites and magnetism (5 of 6 right, but not Co's site).", "known_errors": "The search can miss a lower path or minimum. A second one, with other random starts and twice the effort, moved 5 of 58 random cases' barriers by over 0.1 eV: one down by 0.4 eV (53%), and four up by 8 to 14%. Another learned potential led DFT to a barrier over 0.1 eV lower in 2 of 27 (by 4 to 5%), and to such a deeper minimum in 1 of 28 (by 7% of its binding). Cells about twice as large moved 10 barriers by 0.05 eV on average (1.5% of their mean, but 45% of the smallest), and their binding energies by up to 7%, though the cases that depend most on the k-mesh weren't among them. In 4 cases VASP, on the same structures, differed by up to 0.02 eV in the barrier (at most 8%) and up to 0.13 eV in the binding energy (29% of that one).", "definitions": "A minimum counts if the guest has pulled none of the sheet's atoms from its place and lies within 4.7 Å of the defect's axis, or else only where no other was found. A landing is the lowest such one that an atom dropped from that side relaxed into, which can lie within the sheet, or at which the proposed paths stopped at over 2.2 Å from the middle on that side, if the way from there has the same top. A barrier is the path's top over that landing, so it leaves out the energy to get away again afterwards. The binding energy is the free atom's and the empty sheet's, less that of the deepest minimum that counts, which needn't lie on the path. A height is over the sheet's middle plane, as that lies about the atom. The solid metal is fcc Pb.", "empty_sheet": {"cell": "Mo26Se48", "unstrained_lattice_constant_A": 3.304, "faces_are_alike": true, "widest_straight_channel_radius_to_the_nuclei_A": 3.23, "cell_moment_muB": {"r²SCAN+rVV10": 4.0, "HSE06+rVV10": 4.0, "rev-vdW-DF2": 0.01, "RPBE": 4.0}, "highest_filled_and_lowest_empty_level_from_the_upper_vacuum_eV": {"r²SCAN+rVV10": [-5.34, -5.01], "HSE06+rVV10": [-5.64, -4.82]}, "about": "This is the lowest form that was found from starts near the plain cut. One whose atoms have hopped to other sites could be lower.", "largest_move_as_the_opening_relaxed_A": 0.41}, "free_atom_moment_muB": {"r²SCAN+rVV10": 2.0, "HSE06+rVV10": 2.0, "rev-vdW-DF2": 2.0, "RPBE": 2.0}, "outcome": "From above the atom relaxes as far as it does from below, so no barrier was found on the way in. What holds it back is the depth of its minimum. In r²SCAN+rVV10 the opening holds the atom 5.2 eV more tightly than the perfect sheet does, so getting away costs more than passing.", "energies": {"barrier_from_above_eV": {"r²SCAN+rVV10": 0.0}, "binding_energy_eV": {"r²SCAN+rVV10": 6.25, "HSE06+rVV10": 6.31, "rev-vdW-DF2": 6.25, "RPBE": 5.45}, "deepest_minimum_over_the_solid_metal_eV": {"r²SCAN+rVV10": -3.15}, "deepest_minimum_over_an_adatom_on_the_perfect_sheet_eV": {"r²SCAN+rVV10": -5.2, "HSE06+rVV10": -5.24, "rev-vdW-DF2": -5.18, "RPBE": -4.9}}, "agreement": {"binding_energy": "The 4 functionals span 0.86 eV (14% of r²SCAN+rVV10's value), and agree on the sign."}, "landing_from_above": {"height_A": -0.0, "nearest_neighbours_A": {"Mo": [3.08, 3.08, 3.08, 3.08, 3.08, 3.08]}, "guest_hirshfeld_moment_muB": 0.02, "guest_bader_charge_e": -0.19, "largest_move_of_a_sheet_atom_A": 0.24, "cell_moment_muB": {"r²SCAN+rVV10": 2.0, "HSE06+rVV10": 2.0, "rev-vdW-DF2": 2.0, "RPBE": 2.0}, "highest_filled_and_lowest_empty_level_from_the_upper_vacuum_eV": {"r²SCAN+rVV10": [-5.47, -5.03], "HSE06+rVV10": [-5.74, -4.91]}}, "structures": {"about": "Cartesian positions in Å, from r²SCAN+rVV10, of the guest and of 24 of the sheet's atoms about its way.", "cell": [[14.866, 8.583, 0.0], [-14.866, 8.583, 0.0], [0.0, 0.0, 17.0]], "empty": ["Mo 3.23 -0.29 0.00", "Se 4.89 -0.98 1.68", "Se 4.89 -0.98 -1.68", "Se -2.96 1.71 1.56", "Se -2.96 1.71 -1.56", "Mo -1.33 2.95 0.00", "Se -1.60 4.72 1.68", "Se -1.60 4.72 -1.68", "Mo 1.36 2.97 0.00", "Se 2.98 1.72 1.58", "Se 2.98 1.72 -1.58", "Se 1.60 4.74 1.69", "Se 1.60 4.74 -1.69", "Mo -1.89 -2.66 0.00", "Se 0.00 -3.44 1.58", "Se 0.00 -3.44 -1.58", "Mo 1.86 -2.65 0.00", "Se 3.29 -3.75 1.69", "Se 3.29 -3.75 -1.68", "Se -3.30 -3.76 1.69", "Se -3.30 -3.76 -1.69", "Se -4.89 -0.98 1.68", "Se -4.89 -0.98 -1.68", "Mo -3.22 -0.32 0.00"], "landing_from_above": ["Pb 0.00 0.00 0.00", "Mo 3.07 -0.14 0.00", "Se 4.80 -0.93 1.65", "Se 4.80 -0.93 -1.65", "Se -3.08 1.78 1.64", "Se -3.08 1.78 -1.64", "Mo -1.42 2.73 0.00", "Se -1.60 4.62 1.65", "Se -1.60 4.62 -1.65", "Mo 1.41 2.73 0.00", "Se 3.08 1.78 1.64", "Se 3.08 1.78 -1.64", "Se 1.60 4.62 1.65", "Se 1.60 4.62 -1.65", "Mo -1.66 -2.59 0.00", "Se 0.00 -3.55 1.64", "Se 0.00 -3.55 -1.64", "Mo 1.66 -2.59 0.00", "Se 3.20 -3.70 1.65", "Se 3.20 -3.70 -1.65", "Se -3.20 -3.70 1.65", "Se -3.20 -3.70 -1.65", "Se -4.80 -0.93 1.65", "Se -4.80 -0.93 -1.65", "Mo -3.07 -0.14 0.00"]}, "run_times": ["relaxation with r²SCAN+rVV10 in our DFT code (3 atoms): 7 s on 8 vCPUs (AMD EPYC).", "starting structures, relaxed by the learned potential PET-MAD-S 1.6 (74 atoms): 54 s on 4 vCPUs (AMD EPYC).", "r²SCAN+rVV10 relaxations in our DFT code, with searches for lower electronic states, 22 runs (74 to 75 atoms): 420 to 2,240 s each on 16 vCPUs (AMD EPYC, AMD EPYC 9755, Intel Xeon).", "a search for resting places and paths, by the learned potential PET-MAD-S 1.6 (75 atoms): 173 s on 8 vCPUs (AMD EPYC).", "single points in our DFT code, with searches for lower electronic states, by r²SCAN+rVV10, rev-vdW-DF2, RPBE, 3 runs (1 to 75 atoms): 247 to 1,983 s each on 16 vCPUs (AMD EPYC).", "HSE06+rVV10 single point in our DFT code, started from r²SCAN+rVV10's, with searches for lower electronic states, 2 runs (74 to 75 atoms): 135 to 257 s each on one H100.", "HSE06+rVV10 single point in our DFT code, started from r²SCAN+rVV10's, with searches for lower electronic states (1 atoms): 20 s on one H200.", "r²SCAN+rVV10 relaxation of the solid metal in our DFT code (1 atoms): 16 s on 8 vCPUs (AMD EPYC)."]}